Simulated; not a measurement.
{"formula": "Hf5TiZn4", "space_group": "P4/mmm", "property": "Bader charges", "method": {"name": "r²SCAN, with Bader's analysis of the density", "program": "our DFT code", "known_error": "In our tests on over 100 crystals, our DFT code's and VASP's mean charges of an element differed by 0.01 e in the median, and by about 0.3 e at most, in perchlorates, where our DFT code's match a calculation with all the electrons."}, "notes": ["Sites are numbered by element in the order of the structure's list, and are given only where an element's atoms differ by 0.05 e or more.", "A Bader charge is not an oxidation state: in a salt it's usually smaller, and in an alloy it also counts how the atoms share the space.", "Our own script averages the atoms' charges, and gives any maximum of the density on a bond between two like atoms of a non-metal or metalloid to those atoms.", "Electrons between the atoms, as in an electride, count as an atom's unless the density has a maximum there.", "The values leave out spin–orbit coupling."], "caution": "The crystal's structure or ground state is in some doubt; see the notes after the results.", "structure": {"cell": {"a": 3.295, "c": 16.766}, "sites": [["Hf", "1a", 0, 0, 0], ["Hf", "2g", 0, 0, 0.1949], ["Hf", "2g", 0, 0, 0.3933], ["Ti", "1d", 0.5, 0.5, 0.5], ["Zn", "2h", 0.5, 0.5, 0.0971], ["Zn", "2h", 0.5, 0.5, 0.2935]], "relaxed_in": "r²SCAN", "starting_structure": "a calculated one from the Alexandria database"}, "values": {"mean_charges_e": {"Hf": 0.78, "Ti": 0.45, "Zn": -1.09}, "charges_of_unlike_sites_e": {"Hf1": 1.06, "Hf2": 1.07, "Hf3": 0.36}, "mean_basin_volumes_Å3": {"Hf": 18.2, "Ti": 14.8, "Zn": 19.1}}, "ground_state": {"method": "r²SCAN", "program": "our DFT code", "energy_above_hull_meV_per_atom": 39, "magnetic_order": "antiferromagnetic"}, "notes_on_the_results": {"notes": ["The remaining notes are on the crystal's structure and ground state.", "Only some starts reach its moments, and DFT often gives such a metal moments that the real one lacks, so this one's may not be real."]}, "run_times": {"this_property": ["Our DFT code, r²SCAN single point with Bader charges (40 atoms, 256 k-points, spin-polarised): 12 min on 16 vCPUs (Intel Xeon)."]}}